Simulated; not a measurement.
{"formula": "AgOs(PO4)2", "space_group": "C2/m", "property": "relaxed structure and formation energy", "method": {"name": "r²SCAN", "program": "dft", "known_error": "On oxides and halides in our tests, it missed measured formation enthalpies by 0.07 eV per atom and volumes by 1% on average. Its competing phases and elements may have used any of our builds. Put on one zero, their energies agreed within 0.13 meV per atom in nine of ten, but about one magnetic run in fifty ended in another state."}, "notes": ["The values with spin–orbit coupling rest on a further run, with no atom moved and the spins started along c. All the others leave it out.", "The hull is built from a list of measured and predicted phases of these elements, in the same method. Most of those were relaxed by a learned potential and then loosely by DFT, which in a few left the potential's cell as it was.", "In our tests the cohesive energies of 22 transition metals missed by 0.4 eV per atom on average, and a compound carries its elements' errors in proportion.", "A label such as O1 counts that element's sites, in the structure's order.", "Through its 6 O, Ag shares edges with 2 Os, and corners with 6 P. Through its 6 O, Os shares edges with 2 Ag, and corners with 6 P. Through its 4 O, P shares corners with 3 Ag and 3 Os.", "The formation energy is relative to fcc Ag, hcp Os, black P (measured enthalpies usually start from red P or else from white P, which lies higher) and O₂ molecules.", "Our list of phases has no other structure of this formula, so none was compared.", "Its gap is called direct or indirect in the zone of the magnetic cell, which is twice as large as the crystal's primitive cell and folds its bands.", "The magnetic orders were compared without spin–orbit coupling, which is strong on Os, and can change which is lowest.", "r²SCAN can choose the wrong magnetic order, or give one to a crystal that really has none."], "caution": "Some of these results are doubtful; see the notes after them.", "values": {"formation_energy_eV_per_atom": -1.676, "energy_above_hull_meV_per_atom": 26, "cohesive_energy_eV_per_atom": 5.05, "band_gap_eV": 0.69, "gap_is_direct": false, "least_direct_gap_eV": 0.71, "density_g_per_cm3": 5.04, "volume_Å3_per_atom": 13.39, "magnetic_order": "antiferromagnetic", "kind_of_order_is_decided_in_this_method": true, "net_moment_μB_per_formula_unit": 0.0, "formation_energy_with_spin_orbit_eV_per_atom": -1.678, "band_gap_with_spin_orbit_eV": 0.61, "dimensions_of_bonding": 3, "is_polar": false, "nearest_neighbours_Å": {"P–O": 1.48, "Os–O": 1.93, "Ag–O": 2.17}, "neighbours": {"Ag": "6 O (2 at 2.17 and 4 at 2.83 Å, the nearest two 180° apart)", "Os": "6 O (2 at 1.93 and 4 at 1.95 Å) [OsO₆ octahedron]", "P": "4 O (1 at 1.48, 1 at 1.55 and 2 at 1.56 Å)", "O1": "1 P at 1.55 Å and 1 Os at 1.93 Å (P–O–Os 142°)", "O2": "1 P at 1.48 Å and 1 Ag at 2.17 Å (P–O–Ag 137°)", "O3": "1 P at 1.56 Å, 1 Os at 1.95 Å (P–O–Os 136°) and 1 Ag at 2.83 Å"}, "shortest_distances_of_other_pairs_Å": {"Ag–Os": 3.82}, "lowest_mixture_of_other_formulas": [{"formula": "OsPO5", "space_group": "C2/c", "share_of_atoms": 0.583, "formation_energy_eV_per_atom": -1.697, "structure_is_by_analogy": true}, {"formula": "AgPO3", "space_group": "P2_1/c", "share_of_atoms": 0.417, "formation_energy_eV_per_atom": -1.708, "structure_is_from": "the Materials Project"}], "energy_above_that_mixture_meV_per_atom": 26}, "structure": {"cell": {"a": 8.121, "b": 5.203, "c": 7.632, "beta": 94.47}, "sites": [["Ag", "2a", 0, 0, 0], ["Os", "2c", 0, 0, 0.5], ["P", "4i", 0.3394, 0, 0.2913], ["O", "4i", 0.2285, 0, 0.4482], ["O", "4i", 0.254, 0, 0.1129], ["O", "8j", 0.0454, 0.2602, 0.6818]], "relaxed_in": "r²SCAN", "before_relaxation": {"source": "a calculated one from the Alexandria database", "space_group": "C2/m", "cell": {"a": 8.304, "b": 5.25, "c": 8.004, "beta": 96.57}, "sites": [["Ag", "2a", 0, 0, 0], ["Os", "2c", 0, 0, 0.5], ["P", "4i", 0.3311, 0, 0.2975], ["O", "4i", 0.2226, 0, 0.4448], ["O", "4i", 0.245, 0, 0.1229], ["O", "8j", 0.0547, 0.2605, 0.6758]]}}, "notes_on_the_results": {"notes": ["DFT reaches this structure both by itself and after a learned potential has taken the relaxation's first steps. No distortion of lower symmetry was looked for, except any that an order of spins or orbitals brings, so the crystal may be unstable against one.", "In its magnetic order, a distortion strains the crystal by up to 0.5% and shifts atoms by up to 0.07 Å, which is averaged out in the structure that is given.", "Without a U, the gap in r²SCAN of a compound with moments on an open d shell can be several times too narrow."]}, "run_times": {"relaxation_and_ground_state": ["The learned potential PET-MAD, first guess at the structure, which DFT may not use (12 atoms): 11 s on 4 vCPUs (AMD EPYC).", "r²SCAN single point, 4 runs (12 atoms): from 21 s (128 k-points, light settings) to 30 s (128 k-points, spin-polarised, light settings) on 4 vCPUs (Intel Xeon), summing to 97 s.", "r²SCAN single point, 8 runs (spin-polarised): from 8 s (12 atoms, 256 k-points) to 47 s (24 atoms, 128 k-points) on 16 vCPUs, summing to 2.4 min.", "r²SCAN relaxation, 3 runs (spin-polarised): from 11 s (12 atoms, 63 k-points, 7 steps) to 83 s (24 atoms, 72 k-points, 8 steps) on 16 vCPUs (Intel Xeon), summing to 1.9 min.", "r²SCAN single point with band energies, 3 runs (24 atoms, spin-polarised): from 22 s (45 k-points, bands at 11 k-points) to 1.7 min (128 k-points, bands at 214 k-points) on 16 vCPUs (Intel Xeon), summing to 3.3 min.", "r²SCAN+SOC single point with band energies (24 atoms, 45 k-points, bands at 11 k-points): 56 s on 16 vCPUs (Intel Xeon).", "Together these used 2.4 vCPU-hours."]}}